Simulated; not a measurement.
{"formula": "MgF2", "space_group": "P4_2/mnm", "property": "a dopant's or impurity's charge states, levels and formation energy", "of": {"defect": "Mn on Mg's site"}, "series": ["Guests on Mg's site in MgF2 (P4_2/mnm)", "Mn on Mg's site in different crystals"], "results": {"r²SCAN": {"method": {"name": "r²SCAN supercell at one k-point, searched from several starting structures in PBEsol, corrected for its size, and set against HSE06's band edges, with the energies of the states that are stable or nearly so from a larger supercell of 192 atoms", "program": "VASP 6.6.1 for the supercells and the alignment of the band edges, and our DFT code for the host's permittivities, gap in HSE06 and competing phases, with our own scripts for the search, the relaxations and the size correction", "known_error": "As it's run here, against 45 measured levels of 3d metals on a site (19 in Si or Ge), this method was 0.21 eV off on average, or 17% of the gap (101% at worst), and mostly too high, where guessing mid-gap is 24% off. Any that it didn't find in the gap (8) count as at its edge. That missed our pass mark, since it often mistook the change from one guest to another. As it's run here, 30 levels of 3d metals were 0.19 eV from measured ones on average, or 22% of their mean depth, and mostly too high. Any that it didn't find in the gap (1) count as at its edge. The tests of the method as it's run here weren't blind: the calculation, and our rules for which values count, were refined after results on those cases had been seen, though nothing was fitted to them. With earlier builds and no larger supercell, a blind test passed our mark on 28 levels of Ti to Cu, nearly all in tetrahedral semiconductors, whose depths were 0.18 eV from measured ones on average (21% of the mean depth), though both in gaps of over 3.5 eV were 0.8 eV too high. Formation energies were checked only for 8 interstitial 3d metals in Si, and were 0.43 eV (16%) from measured ones on average, and mostly too low.", "formation_energies": "They are VASP's, all lowered by 0.06 eV, which is our DFT code's difference from it on single points at a charge of 0, each with its own elements. That is because VASP's PAW files here are lighter. At a charge of +2 the shifted energy still lies about 0.40 eV above our DFT code's."}, "values": {"host_band_gap_in_HSE06_eV": 9.47, "stable_charges": [2, 1, 0], "transition_levels": [{"charges": "+2/+1", "above_valence_band_eV": 1.71, "below_conduction_band_eV": 7.76}, {"charges": "+1/0", "above_valence_band_eV": 3.67, "below_conduction_band_eV": 5.79}], "formation_energy_with_fermi_level_at_valence_band_top_eV": {"+2": -5.23, "+1": -3.53, "0": 0.15, "-1": 9.96}, "formation_energy_with_fermi_level_in_mid_gap_eV": 0.15, "growth_for_these_energies": {"favours_the_defect": "most", "chemical_potentials_from_elements_at_0_K_eV": {"Mn": 0.0, "Mg": -2.68}, "in_equilibrium_with": ["solid MnF₂ from the Materials Project"]}, "unpaired_electrons": {"+2": 3, "+1": 4, "0": 5}, "capture_of_a_carrier": {"charge_before": 1, "captures": "electron", "zero_phonon_line_eV": 5.79, "relaxation_energy_eV": 2.28, "mean_phonon_energy_meV": 70, "huang_rhys_factor": 32.7, "classical_barrier_to_nonradiative_capture_eV": 1.36, "emission_peak_if_radiative_eV": 3.51, "emission_width_at_300_K_eV": 1.0}}, "bader_charges": {"method": "Bader's partition of r²SCAN's density in our DFT code, on VASP's structures and spins, in units of e. They are usually much smaller than formal charges.", "by_the_cell's_charge": {"+2": {"guest": 2.28, "atom_that_it_replaces": 1.8, "nearest_neighbours": [{"element": "F", "count": 6, "mean_charge": -0.69, "in_the_perfect_crystal": -0.9}]}, "+1": {"guest": 2.06, "atom_that_it_replaces": 1.8, "nearest_neighbours": [{"element": "F", "count": 6, "mean_charge": -0.8, "in_the_perfect_crystal": -0.9}]}, "0": {"guest": 1.64, "atom_that_it_replaces": 1.8, "nearest_neighbours": [{"element": "F", "count": 6, "mean_charge": -0.87, "in_the_perfect_crystal": -0.9}]}}}, "second_code": {"method": "Our DFT code repeated the stable states in r²SCAN as single points on VASP's structures and spins, with its own PAW files and its own energies of the elements. It then searched each for a lower electronic state, with the spin free and the atoms held. The structures, the band edges, any change in a larger supercell and any hydrogen-like estimate are taken from the first calculation, so those aren't checked.", "levels_above_valence_band": {"(+2/+1)": {"VASP_eV": 1.71, "dft_eV": 1.92, "difference_as_percent_of_the_gap": 2.2}, "(+1/0)": {"VASP_eV": 3.67, "dft_eV": 3.86, "difference_as_percent_of_the_gap": 2.0}}, "formation_energy_from_the_elements_in_mid_gap": {"VASP_eV": 2.88, "dft_eV": 2.83, "difference_as_percent": -2.0}, "search_by_charge": {"+2": "It found no state more than 0.05 eV lower.", "+1": "It found no state more than 0.05 eV lower.", "0": "It found no state more than 0.05 eV lower."}}}, "HSE06": {"method": {"name": "HSE06 supercell at one k-point, with the atoms relaxed from where r²SCAN left them after a search in PBEsol, and also from where the other hybrid did, and corrected for its size, with r²SCAN's changes of energy in a larger supercell of 192 atoms", "program": "Our DFT code, after the semilocal runs in VASP 6.6.1, with our own scripts for the search, the relaxations and the size correction", "known_error": "As it's run here, against 45 measured levels of 3d metals on a site (19 in Si or Ge), this method was 0.18 eV off on average, or 16% of the gap (101% at worst), where guessing mid-gap is 24% off. Any that it didn't find in the gap (7) count as at its edge. That missed our pass mark, since it often mistook the change from one guest to another. As it's run here, 30 levels of 3d metals were 0.18 eV from measured ones on average, or 21% of their mean depth. Any that it didn't find in the gap (5) count as at its edge. The tests of the method as it's run here weren't blind: the calculation, and our rules for which values count, were refined after results on those cases had been seen, though nothing was fitted to them."}, "values": {"host_band_gap_eV": 9.47, "stable_charges": [2, 1, 0], "transition_levels": [{"charges": "+2/+1", "above_valence_band_eV": 1.32, "below_conduction_band_eV": 8.14}, {"charges": "+1/0", "above_valence_band_eV": 3.51, "below_conduction_band_eV": 5.96}], "capture_of_a_carrier": {"charge_before": 1, "captures": "electron", "zero_phonon_line_eV": 5.96, "relaxation_energy_eV": 2.48, "mean_phonon_energy_meV": 71, "huang_rhys_factor": 35.1, "classical_barrier_to_nonradiative_capture_eV": 1.22, "emission_peak_if_radiative_eV": 3.48, "emission_width_at_300_K_eV": 1.05}}}, "DD-RSH-CAM": {"method": {"name": "DD-RSH-CAM supercell at one k-point, with the atoms relaxed from where r²SCAN left them after a search in PBEsol, and corrected for its size, with r²SCAN's changes of energy in a larger supercell of 192 atoms", "program": "Our DFT code, after the semilocal runs in VASP 6.6.1, with our own scripts for the search, the relaxations and the size correction", "known_error": "As it's run here, against 42 measured levels of 3d metals on a site (19 in Si or Ge), this method was 0.23 eV off on average, or 19% of the gap (89% at worst), where guessing mid-gap is 24% off. Any that it didn't find in the gap (7) count as at its edge. That missed our pass mark, since it often mistook the change from one guest to another. It gave no value for 3 more. As it's run here, 27 levels of 3d metals were 0.44 eV from measured ones on average, or 51% of their mean depth. We count that as a miss. Any that it didn't find in the gap (7) count as at its edge. It gave no value for 3 more, which may be the harder ones. The tests of the method as it's run here weren't blind: the calculation, and our rules for which values count, were refined after results on those cases had been seen, though nothing was fitted to them."}, "values": {"host_band_gap_eV": 14.21, "stable_charges": [2, 1, 0, -1], "further_charges_may_be_stable": true, "transition_levels": [{"charges": "+2/+1", "above_valence_band_eV": 3.26, "below_conduction_band_eV": 10.95}, {"charges": "+1/0", "above_valence_band_eV": 6.1, "below_conduction_band_eV": 8.12}, {"charges": "0/-1", "above_valence_band_eV": 13.97, "below_conduction_band_eV": 0.24}], "capture_of_a_carrier": {"charge_before": 1, "captures": "electron", "zero_phonon_line_eV": 8.12, "relaxation_energy_eV": 2.77, "mean_phonon_energy_meV": 71, "huang_rhys_factor": 39.2, "classical_barrier_to_nonradiative_capture_eV": 2.58, "emission_peak_if_radiative_eV": 5.35, "emission_width_at_300_K_eV": 1.11}}}}, "agreement": "The functionals r²SCAN, HSE06 and DD-RSH-CAM agree that this defect can turn positive (a donor level), but not on whether it can also turn negative (an acceptor level): in r²SCAN and HSE06 it is stable at a charge of +2, +1 and 0; in DD-RSH-CAM at +2, +1, 0 and −1. A level counts here however deep it is, and needn't dope the crystal. Further charges may be stable in DD-RSH-CAM. Of the levels that can be compared, (+2/+1) differs most: r²SCAN, HSE06 and DD-RSH-CAM put it 18%, 14% and 23% of the way up their gaps, and differ by 9% of the gap. These results aren't independent: the hybrids start from r²SCAN's structures and spins, or from each other's, and try no other charge, and r²SCAN takes HSE06's band edges. At a charge of +3 their spins differ, with a net moment of 0 μB in r²SCAN, 0 μB in HSE06 and 2 μB in DD-RSH-CAM. At a charge of −1 their spins differ, with a net moment of 4 μB in r²SCAN, 4 μB in HSE06 and 6 μB in DD-RSH-CAM.", "formation_energy_from_the_elements_in_mid_gap": {"about": "The guest comes from its element at 0 K, and any atom that it replaces returns to its own, so no compound limits their chemical potentials. The Fermi level is in the middle of HSE06's gap, and each method has its own lowest charge there. The elements have r²SCAN's structures and magnetic orders in each method, but for weak moments and moves worth under 0.05 eV, and any change that r²SCAN found in a larger supercell is added in each. Unless it's noted otherwise, the r²SCAN and rev-vdW-DF2 values are VASP's, shifted by our DFT code's difference from it on single points in r²SCAN. The HSE06 value comes from the same code and supercells as its levels, with no dispersion forces. The rev-vdW-DF2 value comes from single points in VASP on r²SCAN's structures and spins, at each charge within 0.5 eV of the lowest in r²SCAN. HSE06's and rev-vdW-DF2's formation energies haven't been checked against measurements. HSE06's value rests on elemental Mn, and a hybrid is poorly suited to a magnetic metal.", "r²SCAN": {"program": "VASP, shifted towards our DFT code", "charge": 0, "energy_eV": 2.83}, "HSE06": {"program": "our DFT code", "charge": 0, "energy_eV": 1.98, "by_charge_with_fermi_level_at_valence_band_top_eV": {"+2": -2.85, "+1": -1.53, "0": 1.98}}, "rev-vdW-DF2": {"program": "VASP, shifted towards our DFT code", "charge": 0, "energy_eV": 3.85}, "agreement": {"on_the_sign": "they agree", "spread_eV": 1.87, "spread_as_percent_of_the_mean_size": 65}}, "explaining_quantities": {"about": "These are for the first supercell, and the charges that came out stable, except those whose energy is only an estimate. Each functional relaxes from the last one's structure, and stops once it's predicted to gain under 8 meV more (16 in r²SCAN, after its first step), so distances may be a few hundredths of an Å off its own minimum, or still the last one's. One k-point can split bonds that should be equal, by as much as 6% for a soft centre in a narrow gap, and so a splitting of that size doesn't show a real distortion. A guest's move off its site may be false too. Orbitals are Kohn–Sham ones at the supercell's one k-point, which misses the band edges, and count from that functional's own valence-band top with no correction for the cell's charge, so they aren't transition levels. The nearest atoms needn't all be bonded.", "host_band_edges_on_r²SCAN's_structure_with_the_mean_potentials_aligned": {"r²SCAN": {"valence_band_top_eV": 0.0, "conduction_band_bottom_eV": 8.05}, "HSE06": {"valence_band_top_eV": -1.13, "conduction_band_bottom_eV": 8.34}}, "host_static_permittivity_in_r²SCAN_principal_values": [4.6, 5.4, 5.4], "r²SCAN": {"moments_and_shares": "within VASP's atomic spheres", "nearest_atoms_of_the_replaced_atom_Å": {"F": [1.98, 1.98, 1.99, 1.99, 1.99, 1.99]}, "by_charge": {"+2": {"no_atom_moved_in_this_functional": true, "nearest_atoms_Å": {"F": [1.83, 1.83, 1.83, 1.83, 1.83, 1.83]}, "guest_off_its_site_Å": 0.0, "largest_move_of_a_host_atom_Å": 0.18, "the_cell's_moment_μB": 3, "moment_on_the_guest_μB": 2.8, "highest_filled_orbital": {"eV": -0.21, "percent_on_the_guest": 0}, "lowest_empty_orbital": {"eV": 1.89, "percent_on_the_guest": 67}}, "+1": {"no_atom_moved_in_this_functional": true, "nearest_atoms_Å": {"F": [1.85, 1.85, 1.98, 1.98, 1.99, 1.99]}, "guest_off_its_site_Å": 0.0, "largest_move_of_a_host_atom_Å": 0.13, "the_cell's_moment_μB": 4, "moment_on_the_guest_μB": 3.72, "highest_filled_orbital": {"eV": 1.7, "percent_on_the_guest": 68}, "lowest_empty_orbital": {"eV": 2.71, "percent_on_the_guest": 73}}, "0": {"nearest_atoms_Å": {"F": [2.07, 2.07, 2.11, 2.11, 2.11, 2.11]}, "guest_off_its_site_Å": 0.0, "largest_move_of_a_host_atom_Å": 0.13, "the_cell's_moment_μB": 5, "moment_on_the_guest_μB": 4.62, "highest_filled_orbital": {"eV": 3.5, "percent_on_the_guest": 82}, "lowest_empty_orbital": {"eV": 7.78, "percent_on_the_guest": 96}}}}, "HSE06": {"moments_and_shares": "Hirshfeld's and Voronoi's, in our DFT code", "nearest_atoms_of_the_replaced_atom_Å": {"F": [1.98, 1.98, 1.99, 1.99, 1.99, 1.99]}, "by_charge": {"+2": {"nearest_atoms_Å": {"F": [1.81, 1.81, 1.81, 1.81, 1.81, 1.81]}, "guest_off_its_site_Å": 0.0, "largest_move_of_a_host_atom_Å": 0.19, "the_cell's_moment_μB": 3, "moment_on_the_guest_μB": 2.77, "highest_filled_orbital": {"eV": -0.21, "percent_on_the_guest": 0}, "lowest_empty_orbital": {"eV": 3.87, "percent_on_the_guest": 63}}, "+1": {"nearest_atoms_Å": {"F": [1.83, 1.83, 1.97, 1.97, 1.98, 1.98]}, "guest_off_its_site_Å": 0.0, "largest_move_of_a_host_atom_Å": 0.15, "the_cell's_moment_μB": 4, "moment_on_the_guest_μB": 3.66, "highest_filled_orbital": {"eV": 1.27, "percent_on_the_guest": 53}, "lowest_empty_orbital": {"eV": 4.94, "percent_on_the_guest": 70}}, "0": {"nearest_atoms_Å": {"F": [2.06, 2.06, 2.09, 2.09, 2.09, 2.09]}, "guest_off_its_site_Å": 0.0, "largest_move_of_a_host_atom_Å": 0.11, "the_cell's_moment_μB": 5, "moment_on_the_guest_μB": 4.61, "highest_filled_orbital": {"eV": 3.37, "percent_on_the_guest": 74}, "lowest_empty_orbital": {"eV": 10.01, "percent_on_the_guest": 3}}}}, "DD-RSH-CAM": {"moments_and_shares": "Hirshfeld's and Voronoi's, in our DFT code", "nearest_atoms_of_the_replaced_atom_Å": {"F": [1.99, 1.99, 1.99, 1.99, 1.99, 1.99]}, "by_charge": {"+3": {"is_settled": false, "nearest_atoms_Å": {"F": [1.78, 1.78, 1.78, 1.78, 1.78, 1.78]}, "guest_off_its_site_Å": 0.0, "largest_move_of_a_host_atom_Å": 0.34, "the_cell's_moment_μB": 2, "moment_on_the_guest_μB": 2.88, "highest_filled_orbital": {"eV": 0.05, "percent_on_the_guest": 0}, "lowest_empty_orbital": {"eV": 7.85, "percent_on_the_guest": 0}}, "+2": {"nearest_atoms_Å": {"F": [1.78, 1.78, 1.78, 1.78, 1.78, 1.78]}, "guest_off_its_site_Å": 0.0, "largest_move_of_a_host_atom_Å": 0.22, "the_cell's_moment_μB": 3, "moment_on_the_guest_μB": 2.88, "highest_filled_orbital": {"eV": -0.2, "percent_on_the_guest": 0}, "lowest_empty_orbital": {"eV": 9.3, "percent_on_the_guest": 66}}, "+1": {"nearest_atoms_Å": {"F": [1.83, 1.83, 1.96, 1.96, 1.97, 1.97]}, "guest_off_its_site_Å": 0.0, "largest_move_of_a_host_atom_Å": 0.16, "the_cell's_moment_μB": 4, "moment_on_the_guest_μB": 3.73, "highest_filled_orbital": {"eV": 0.44, "percent_on_the_guest": 33}, "lowest_empty_orbital": {"eV": 11.01, "percent_on_the_guest": 76}}, "0": {"nearest_atoms_Å": {"F": [2.08, 2.08, 2.1, 2.1, 2.1, 2.1]}, "guest_off_its_site_Å": 0.0, "largest_move_of_a_host_atom_Å": 0.12, "the_cell's_moment_μB": 5, "moment_on_the_guest_μB": 4.69, "highest_filled_orbital": {"eV": 2.5, "percent_on_the_guest": 66}, "lowest_empty_orbital": {"eV": 14.77, "percent_on_the_guest": 3}}, "-1": {"nearest_atoms_Å": {"F": [2.2, 2.2, 2.28, 2.28, 2.29, 2.29]}, "guest_off_its_site_Å": 0.0, "largest_move_of_a_host_atom_Å": 0.31, "the_cell's_moment_μB": 6, "moment_on_the_guest_μB": 5.13, "highest_filled_orbital": {"eV": 11.61, "percent_on_the_guest": 30}, "lowest_empty_orbital": {"eV": 14.81, "percent_on_the_guest": 5}}}}}, "structure": {"host": {"relaxed_in": "r²SCAN", "relaxed_by": "our DFT code", "cell": {"a": 4.619, "c": 3.045}, "sites": [["Mg", "2a", 0, 0, 0], ["F", "4f", 0.303, 0.303, 0]], "starting_structure": "a measured one from the Crystallography Open Database"}, "defect_in_r²SCAN": {"supercell_vectors_Å": [[9.239, 0.0, -3.045], [0.0, 4.619, -9.134], [4.619, 9.239, 0.0]], "the_16_nearest_atoms_from_the_guest_by_charge_Å": {"+2": [["F", 0.86, -0.86, 1.36], ["F", 1.29, 1.29, 0.0], ["F", -1.29, -1.29, 0.0], ["F", 0.86, -0.86, -1.36], ["F", -0.86, 0.86, 1.36], ["F", -0.86, 0.86, -1.36], ["Mg", 0.0, 0.0, -3.14], ["Mg", 0.0, 0.0, 3.14], ["F", 1.4, -3.2, -0.01], ["F", -1.4, 3.2, 0.01], ["F", 3.22, -1.4, -0.01], ["F", -3.22, 1.4, 0.01], ["F", -1.38, -1.38, -3.0], ["F", 1.38, 1.38, 3.0], ["F", 1.39, 1.38, -3.01], ["F", -1.39, -1.38, 3.01]], "+1": [["F", 1.31, 1.31, 0.0], ["F", -1.31, -1.31, 0.0], ["F", 0.9, -0.9, 1.52], ["F", -0.9, 0.9, -1.52], ["F", 0.9, -0.9, -1.53], ["F", -0.9, 0.9, 1.53], ["Mg", 0.0, 0.0, 3.1], ["Mg", 0.0, 0.0, -3.1], ["F", 1.39, -3.2, -0.01], ["F", -1.39, 3.2, 0.01], ["F", 3.21, -1.39, -0.01], ["F", -3.21, 1.39, 0.01], ["F", 1.39, 1.4, 3.03], ["F", -1.39, -1.4, -3.03], ["F", 1.4, 1.39, -3.04], ["F", -1.4, -1.39, 3.04]], "0": [["F", -1.47, -1.46, 0.0], ["F", 1.47, 1.46, 0.0], ["F", -0.94, 0.94, -1.64], ["F", 0.94, -0.94, 1.64], ["F", -0.94, 0.94, 1.64], ["F", 0.95, -0.94, -1.64], ["Mg", 0.0, 0.0, -3.09], ["Mg", 0.0, 0.0, 3.09], ["F", -1.4, 3.2, 0.0], ["F", 1.4, -3.2, 0.0], ["F", -3.21, 1.39, 0.0], ["F", 3.21, -1.39, 0.0], ["Mg", -2.33, 2.32, -1.53], ["Mg", 2.33, -2.32, 1.53], ["Mg", -2.33, 2.32, 1.54], ["Mg", 2.33, -2.32, -1.54]]}}}, "notes": {"on all the methods": ["Charges from +3 to −1 were calculated, in a supercell of 78 atoms whose images lie 9.7 Å apart. There, at one mean-value k-point, away from Γ, VASP relaxed 53 defect structures with PBEsol, and then, with r²SCAN, the best at each charge that the defect held. A relaxation stops, often at its first step in the second functional, once it is predicted to gain under 4 meV more in the first or 8 meV in the second (16 after its first step), and that gain is counted. One that runs out of steps may have up to 50 meV left. The size correction (after Kumagai and Oba) uses a static permittivity of 4.6 to 5.4 by axis. Of the structures in PBEsol, 24 began from random distortions, at charges of +2, +1, 0 and −1. Where PBEsol left other forms near the best there, the lowest few were relaxed in r²SCAN too. That stage found no clearly lower state that is counted.", "Only the nearest neighbours are listed, so longer bonds may be left out.", "Every value leaves out spin–orbit coupling, which in r²SCAN hardly changes the host's gap.", "The host was relaxed with its symmetry kept. On a coarser k-mesh that both codes took, VASP's gap with the supercell's PAW files differs from our DFT code's in HSE06 by −0.035 eV (−0.4%), and in DD-RSH-CAM by −0.087 eV (−0.6%). The conduction-band bottom is set by our DFT code's gap, so depths below it from VASP's cells would change by as much against VASP's own.", "DD-RSH-CAM's share of exact exchange comes from the electronic permittivity in r²SCAN, and wasn't made self-consistent. Fitted to the screening in the random-phase approximation on r²SCAN's bands, its inverse range is 1.53 Å⁻¹.", "The search can still miss a lower structure. In 91 settled defects of a random sample, twelve further random starting structures at each charge that they held lowered the least energy at some Fermi level by over 0.1 eV in 11, in r²SCAN's first supercell. The median of those falls was 0.4 eV (17% of the gap), and the largest 1.9 eV. Counting unstable charges too, 27 of 424 states fell by over 0.1 eV. This record's values include no such further random structures.", "To scale any error here, 0.1 eV is 1.1% of this crystal's gap in HSE06. The tests and other runs of ours that the methods' notes cite mostly used earlier builds of the programs."], "on r²SCAN": ["In r²SCAN the two codes differ on the level (+2/+1) by 0.21 eV, or 2% of the gap.", "Aligned by the mean electrostatic potential, HSE06's valence-band top lies 1.13 eV below r²SCAN's, and its conduction-band bottom 0.29 eV above r²SCAN's, whose gap is 8.05 eV with the supercell's settings. Unless it is said below, a deep level stays put while those edges move, so its depth changes by that edge's shift.", "With r²SCAN, VASP also relaxed the states that are stable or nearly so in a larger supercell, of 192 atoms whose images lie 13.1 Å apart, and corrected them likewise. That changed their energies by +0.12 eV at +2, +0.02 eV at +1 and −0.01 eV at 0. The results include those changes, while the structures and the relaxation that follows a capture are the first cell's. Any other charge takes the change of the nearest one that was repeated. Counting from the valence-band top, the first cell alone gave (+2/+1) at 1.81 eV; (+1/0) at 3.70 eV. A still larger cell might move (+2/+1) by up to as much again, either way.", "No negative state was found to be stable in the gap (though the crossing (0/−1) lies only 0.35 eV inside the conduction band).", "At a charge of +2, with three unpaired electrons and 95% of the atoms' spin on one Mn, it has 6 F at 1.83 Å, where Mg had 6 F at 1.99 Å. At a charge of +1, with four unpaired electrons and 96% of the atoms' spin on one Mn, it has 6 F at 1.85 to 1.99 Å, where Mg had 6 F at 1.99 Å. At a charge of 0, with five unpaired electrons and 96% of the atoms' spin on one Mn, it has 6 F at 2.07 to 2.11 Å, where Mg had 6 F at 1.99 Å.", "At a charge of +1 the defect can capture an electron from the conduction-band bottom, which frees 5.79 eV. The atoms then move, by 2.1 amu^½ Å in mass-weighted distance, and give 2.28 eV to phonons, so the emission peaks at 3.51 eV. Of that relaxation, 0.66 eV is the correction for the cell's size, mostly for the ions' polarisation beyond it. The motion and its forces are only those within the cell. By the forces that set off that motion, the phonons' mean energy is 70 meV, and so the Huang–Rhys factor is 33. That makes the band 0.94 eV wide at half its height in the cold, and 1.00 eV at 300 K. The two states' parabolas cross 1.4 eV up, which is the classical barrier to capture without light. Any error in HSE06's gap passes into these energies. Stiff modes rule the phonons' mean energy, so the Huang–Rhys factor is a lower bound. This isn't the light of a transition within Mn's own d or f shells, which wasn't calculated. In our tests of an earlier version of this method in GaN, emission peaks were 0.15 to 0.9 eV too low, or 4 to 26% of its gap.", "Where Mn has a partly filled d or f shell, its levels are less sure, since r²SCAN misplaces such a shell.", "No formation energy is given at a charge of +3, where the spin that lay lowest in PBEsol had some of its charge in a band, so that the one that was kept may be an excited state.", "F₂ is taken as no richer than at 1000 K and 1 bar, and all else is at 0 K. With the Fermi level less than 3.53 eV above the valence-band top its energy is below zero, so it would form until it had pushed the Fermi level back.", "The size correction reaches 1.7 eV in the first supercell, so the energy at a charge of +2 is less sure. HSE06 often makes so wide a gap too narrow, by a few tenths of an eV or, in the widest, by over 2 eV, so levels may lie further from one edge or both than is given, and one just inside the true gap may be missed. The edges' error also passes into the formation energies of charged states, and of those with a shallow or localised carrier.", "The chemical potentials rest on energies at 0 K in r²SCAN, by our DFT code, of the elements, the host and any competing phases, each relaxed within its symmetry and searched for lower magnetic states in small cells. Those phases were picked from lists of known and predicted crystals by earlier calculations and learned potentials' estimates, so one may have been missed. Unmeasured cells that seem to be only the host with a little of the guest weren't counted.", "The formation energy depends only on the difference between the two chemical potentials, and other pairs may give the same."], "on HSE06": ["Our DFT code then relaxed the perfect cell and eight of the defect's structures in HSE06, on the same lattice. The perfect cell's atoms hardly moved. The valence-band top and the gap of 9.47 eV are HSE06's by our DFT code for the crystal's own cell, whose atoms were relaxed likewise, but on a k-mesh and with its symmetry kept. That hardly changed the gap.", "At each structure's end our DFT code searched for a lower electronic state, with the net spin free. The atoms were held in that search, so it can miss a state that is lower only once they have moved. At a charge of +3 it found a state 1.66 eV lower, with a net moment of 2.0 μB, which isn't counted, since a carrier is in a band or a wide orbital there, which gains too much by exchange with itself in so small a cell.", "At a charge of +3 the defect was also relaxed from the structure and spin that it has in DD-RSH-CAM, which gave no clearly lower state that it holds tightly. At a charge of −1 the defect was also relaxed from the structure and spin that it has in DD-RSH-CAM, which gave no clearly lower state that it holds tightly.", "With r²SCAN, VASP also relaxed the states that are stable or nearly so in a larger supercell, of 192 atoms whose images lie 13.1 Å apart, and corrected them likewise. That changed their energies by +0.12 eV at +2, +0.02 eV at +1 and −0.01 eV at 0. HSE06 wasn't run in that cell, and its energies at those charges are given the same changes. A still larger cell might move a level by up to as much again, either way. Any other charge takes the change of the nearest one that was repeated.", "As the Fermi level rises through the gap, the defect's charge goes from +2 to +1, then 0. (+2/+1) lies 1.32 eV above the valence-band top and 8.14 eV below the conduction-band bottom. (+1/0) lies 3.51 eV above the valence-band top and 5.96 eV below the conduction-band bottom. No negative state was found to be stable in the gap.", "Counting from the valence-band top, the study from r²SCAN's energies, in the same gap, has (+2/+1) at 1.71 eV; (+1/0) at 3.67 eV.", "At a charge of +2, with three unpaired electrons and 92% of the atoms' spin on one Mn, it has 6 F at 1.81 Å, where Mg had 6 F at 1.99 Å. At a charge of +1, with four unpaired electrons and 92% of the atoms' spin on one Mn, it has 6 F at 1.83 to 1.98 Å, where Mg had 6 F at 1.99 Å. At a charge of 0, with five unpaired electrons and 92% of the atoms' spin on one Mn, it has 6 F at 2.06 to 2.09 Å, where Mg had 6 F at 1.99 Å.", "The defect's own relaxation in HSE06 gained 0.27 eV at +3, 0.03 eV at +2, 0.01 eV at +1, 0.01 eV at 0 and 0.02 eV at −1.", "At a charge of +1 the defect can capture an electron from the conduction-band bottom, which frees 5.96 eV. The atoms then move, by 2.0 amu^½ Å in mass-weighted distance, and give 2.48 eV to phonons, so the emission peaks at 3.48 eV. Of that relaxation, 0.67 eV is the correction for the cell's size, mostly for the ions' polarisation beyond it. The motion and its forces are only those within the cell. By the forces that set off that motion, the phonons' mean energy is 71 meV, and so the Huang–Rhys factor is 35. That makes the band 0.99 eV wide at half its height in the cold, and 1.05 eV at 300 K. The two states' parabolas cross 1.2 eV up, which is the classical barrier to capture without light. Any error in HSE06's gap passes into these energies. Stiff modes rule the phonons' mean energy, so the Huang–Rhys factor is a lower bound. This isn't the light of a transition within Mn's own d or f shells, which wasn't calculated. This hybrid's light, as it's calculated here, wasn't checked against measurement.", "Where Mn has a partly filled d or f shell, its levels are less sure, since its starting structures and spins come from semilocal functionals, and a hybrid too can misplace such a shell.", "HSE06 often makes so wide a gap too narrow, by a few tenths of an eV or, in the widest, by over 2 eV, so levels may lie further from one edge or both than is given, and one just inside the true gap may be missed."], "on DD-RSH-CAM": ["Our DFT code then relaxed the perfect cell and six of the defect's structures in DD-RSH-CAM, on the same lattice. The perfect cell's atoms moved by up to 0.01 Å, which gained 0.03 eV, and the defect's structures were given the same moves beforehand. The valence-band top and the gap of 14.21 eV are DD-RSH-CAM's by our DFT code for the crystal's own cell, whose atoms were relaxed likewise, but on a k-mesh and with its symmetry kept. That widened the gap by 0.01 eV. DD-RSH-CAM's share of exact exchange falls from 100% at short range to 51% at long range, which is the inverse of the crystal's electronic permittivity, and is half way between at 0.3 Å.", "At a charge of +3 the last holes include some on the host's atoms, up to 6.8 Å from the guest. Their level of 3.04 eV is hardly deeper, if at all, than that of a hole in the perfect crystal, which we estimate at 3.00 eV. So that charge isn't counted. Whether a charge more positive than +2 is stable isn't known.", "At each structure's end our DFT code searched for a lower electronic state, with the net spin free. The atoms were held in that search, so it can miss a state that is lower only once they have moved. At a charge of −1 the state that counts is that search's, with six unpaired electrons, and lies 0.23 eV below the state with four unpaired electrons from which the search began, which is part of its gain on relaxing.", "With r²SCAN, VASP also relaxed the states that are stable or nearly so in a larger supercell, of 192 atoms whose images lie 13.1 Å apart, and corrected them likewise. That changed their energies by +0.12 eV at +2, +0.02 eV at +1 and −0.01 eV at 0. DD-RSH-CAM wasn't run in that cell, and its energies at those charges are given the same changes. A still larger cell might move a level by up to as much again, either way. Any other charge takes the change of the nearest one that was repeated.", "As the Fermi level rises through the gap, the defect's charge seems to go from +3 to +2, then +1, then 0, then −1. (+3/+2) isn't settled, and came out 3.04 eV above the valence-band top and 11.18 eV below the conduction-band bottom. (+2/+1) lies 3.26 eV above the valence-band top and 10.95 eV below the conduction-band bottom. (+1/0) lies 6.10 eV above the valence-band top and 8.12 eV below the conduction-band bottom. (0/−1) lies 13.97 eV above the valence-band top and 0.24 eV below the conduction-band bottom.", "Counting from the valence-band top, the study from r²SCAN's energies, in HSE06's gap of 9.5 eV, has (+2/+1) at 1.71 eV; (+1/0) at 3.67 eV. That puts (+2/+1) 7.76 eV and (+1/0) 5.79 eV below HSE06's conduction-band bottom.", "At a charge of +3, with two unpaired electrons and 72% of the atoms' spin on one Mn, it has 6 F at 1.78 Å, where Mg had 6 F at 1.99 Å. At a charge of +2, with three unpaired electrons and 96% of the atoms' spin on one Mn, it has 6 F at 1.78 Å, where Mg had 6 F at 1.99 Å. At a charge of +1, with four unpaired electrons and 93% of the atoms' spin on one Mn, it has 6 F at 1.83 to 1.97 Å, where Mg had 6 F at 1.99 Å. At a charge of 0, with five unpaired electrons and 94% of the atoms' spin on one Mn, it has 6 F at 2.09 Å, where Mg had 6 F at 1.99 Å. At a charge of −1, with six unpaired electrons and 85% of the atoms' spin on one Mn, it has 6 F at 2.20 to 2.29 Å, where Mg had 6 F at 1.99 Å.", "The defect's own relaxation in DD-RSH-CAM gained 1.93 eV at +3, 0.21 eV at +2, 0.04 eV at +1, 0.00 eV at 0 and 0.30 eV at −1.", "At a charge of +1 the defect can capture an electron from the conduction-band bottom, which frees 8.12 eV. The atoms then move, by 2.3 amu^½ Å in mass-weighted distance, and give 2.77 eV to phonons, so the emission peaks at 5.35 eV. Of that relaxation, 0.69 eV is the correction for the cell's size, mostly for the ions' polarisation beyond it. The motion and its forces are only those within the cell. By the forces that set off that motion, the phonons' mean energy is 71 meV, and so the Huang–Rhys factor is 39. That makes the band 1.04 eV wide at half its height in the cold, and 1.11 eV at 300 K. The two states' parabolas cross 2.6 eV up, which is the classical barrier to capture without light. Any error in DD-RSH-CAM's gap passes into these energies. Stiff modes rule the phonons' mean energy, so the Huang–Rhys factor is a lower bound. This isn't the light of a transition within Mn's own d or f shells, which wasn't calculated. This hybrid's light, as it's calculated here, wasn't checked against measurement.", "Where Mn has a partly filled d or f shell, its levels are less sure, since its starting structures and spins come from semilocal functionals, and a hybrid too can misplace such a shell.", "In our tests on seven alkali halides, DD-RSH-CAM's gap was within 0.45 eV of the measured one in five, and 0.8 and 1.3 eV too wide in the two fluorides. So this gap may be too wide, and levels may lie nearer one edge or both than is given.", "The search can miss holes that are trapped on separate anions, and the hybrid was given a further start for them only where its notes say so, on one choice of atoms. So a state with several holes may lie lower than any here, by some tenths of an eV or more, which would move or add levels on the valence band's side."]}, "run_times": ["HSE06 single point, with a search for lower states, in our DFT code, 2 runs (78 atoms): 225 to 763 s each on 8 vCPUs (AMD EPYC, Intel Xeon).", "HSE06 relaxation, with a search for lower states, in our DFT code, 9 runs (78 atoms): 119 to 3,239 s each on 8 vCPUs (AMD EPYC, Intel Xeon).", "HSE06 band edges of the host in our DFT code (6 atoms): 5 s on 16 vCPUs (AMD EPYC).", "HSE06 relaxation of the host's own cell in our DFT code (6 atoms): 10 s on 8 vCPUs (AMD EPYC).", "HSE06 band edges of the host in our DFT code (6 atoms): 11 s on 8 vCPUs (AMD EPYC).", "DD-RSH-CAM single point, with a search for lower states, in our DFT code, 2 runs (78 atoms): 546 to 1,482 s each on 8 vCPUs (AMD EPYC, Intel Xeon).", "DD-RSH-CAM relaxation, with a search for lower states, in our DFT code, 8 runs (78 atoms): 270 to 7,028 s each on 8 vCPUs (AMD EPYC, Intel Xeon).", "DD-RSH-CAM band edges of the host in our DFT code (6 atoms): 10 s on 16 vCPUs (AMD EPYC).", "DD-RSH-CAM relaxation of the host's own cell in our DFT code (6 atoms): 80 s on 8 vCPUs (Intel Xeon).", "DD-RSH-CAM band edges of the host in our DFT code (6 atoms): 14 s on 8 vCPUs (AMD EPYC).", "HSE06 single point of a reference in our DFT code, 2 runs (2 to 29 atoms): 24 to 1,838 s each on 8 vCPUs (AMD EPYC).", "r²SCAN single point, with a search for lower states, in our DFT code, 4 runs (78 atoms): 30 to 219 s each on 8 vCPUs (AMD EPYC, Intel Xeon).", "r²SCAN single point of a reference in our DFT code, 2 runs (2 to 29 atoms): 4 to 115 s each on 8 vCPUs (AMD EPYC)."]}